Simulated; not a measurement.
{"formula": "Ti3ZnN", "space_group": "P6_3/mmc", "property": "relaxed structure and formation energy", "method": {"name": "r²SCAN", "program": "dft", "known_error": "On compounds other than oxides and halides in our tests, it missed measured formation enthalpies by 0.06 eV per atom and volumes by 1.6% on average. Its competing phases and elements may have used any of our builds. Put on one zero, their energies agreed within 0.13 meV per atom in nine of ten, but about one magnetic run in fifty ended in another state."}, "notes": ["A learned potential took the relaxation's first steps, and DFT finished it. No distortion of lower symmetry was looked for, except any that an order of spins or orbitals brings, so the crystal may be unstable against one.", "The hull is built from a list of measured and predicted phases of these elements, in the same method. Most of those were relaxed by a learned potential and then loosely by DFT, which in a few left the potential's cell as it was.", "In our tests the cohesive energies of 22 transition metals missed by 0.4 eV per atom on average, and a compound carries its elements' errors in proportion.", "The states at the Fermi level are averaged over about 0.1 eV.", "The formation energy is relative to ω-Ti (lower in r²SCAN than its usual form), hcp Zn and N₂ molecules."], "values": {"formation_energy_eV_per_atom": -0.905, "energy_above_hull_meV_per_atom": 101, "cohesive_energy_eV_per_atom": 4.97, "band_gap_eV": 0.0, "states_at_fermi_level_per_eV_per_atom": 0.3, "unenhanced_sommerfeld_coefficient_mJ_per_K2_per_mol_of_atoms": 0.71, "density_g_per_cm3": 5.43, "volume_Å3_per_atom": 13.64, "magnetic_order": "none", "dimensions_of_bonding": 3, "is_polar": false, "nearest_neighbours_Å": {"Ti–N": 2.05, "Ti–Zn": 2.84}, "neighbours": {"Ti": "2 N at 2.05 Å (73° apart), 8 Ti (2 at 2.83, 2 at 2.86 and 4 at 2.94 Å) and 4 Zn (2 at 2.84 and 2 at 2.93 Å)", "Zn": "12 Ti (6 at 2.84 and 6 at 2.93 Å) [anticuboctahedron]", "N": "6 Ti at 2.05 Å [NTi₆ octahedron]"}, "lowest_mixture_of_other_formulas": [{"formula": "Ti2N", "space_group": "P4_2/mnm", "share_of_atoms": 0.6, "formation_energy_eV_per_atom": -1.458, "structure_is_from": "the Materials Project"}, {"formula": "TiZn", "space_group": "P4/mmm", "share_of_atoms": 0.4, "formation_energy_eV_per_atom": -0.263, "structure_is_by_analogy": true}], "energy_above_that_mixture_meV_per_atom": 75}, "structure": {"cell": {"a": 5.683, "c": 4.876}, "sites": [["Ti", "6h", 0.8324, 0.6648, 0.25], ["Zn", "2c", "1/3", "2/3", 0.25], ["N", "2a", 0, 0, 0]], "relaxed_in": "r²SCAN", "before_relaxation": {"source": "a calculated one from the Alexandria database", "space_group": "P6_3/mmc", "cell": {"a": 5.72, "c": 4.9}, "sites": [["Ti", "6h", 0.8325, 0.665, 0.25], ["Zn", "2c", "1/3", "2/3", 0.25], ["N", "2a", 0, 0, 0]]}}, "notes_on_the_results": {"notes": ["The crystal lies 101 meV per atom above another structure of this formula, one from the Materials Project in space group Cmcm. That structure has a formation energy of −1.005 eV per atom and 13.5 Å³ per atom, and is listed with 10 atoms in its primitive cell. On its own mesh of k-points, that structure's gap is zero in r²SCAN.", "No lower state came from starting with parallel spins.", "Its electrons could fill whole bands, but these overlap the next by at least 0.95 eV."]}, "run_times": {"relaxation_and_ground_state": ["The learned potential PET-MAD, first guess at the structure, which DFT may not use (10 atoms): 8 s on 4 vCPUs (Intel Xeon).", "r²SCAN single point, 5 runs (10 atoms): from 6 s (252 k-points, light settings) to 13 s (810 k-points) on 4 vCPUs (AMD EPYC), summing to 50 s.", "r²SCAN relaxation (10 atoms, 392 k-points, 6 steps): 9 s on 16 vCPUs (AMD EPYC).", "r²SCAN single point with band energies (10 atoms, 392 k-points, bands at 152 k-points): 7 s on 16 vCPUs (AMD EPYC).", "Together these used 8.1 vCPU-minutes."]}}